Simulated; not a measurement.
{"formula": "CuAuGa2", "space_group": "Imm2", "property": "electric field gradients and quadrupole couplings", "method": {"name": "r²SCAN", "program": "dft", "known_error": "These runs use's own PAW data, which differ from the ground state's."}, "notes": ["The gradients are for atoms at rest. Vzz is the tensor's principal value of largest size. A coupling is the size of eQVzz/h, for the isotope's tabulated quadrupole moment Q (Stone, IAEA, INDC(NDS)-0833, 2021).", "Spin–orbit coupling is left out, which can move the gradients at and beside Au. In our tests it moved some heavy elements' by next to nothing, and Bi's in Bi₂Se₃ by over half."], "caution": "Some of these results are doubtful; see the notes after them.", "values": {"sites": {"Cu": {"Vzz_1e21_V_per_m2": 1.6, "asymmetry": 0.89, "isotope": "63Cu", "quadrupole_coupling_size_MHz": 8.49, "highest_NQR_line_MHz": 4.77}, "Au": {"Vzz_1e21_V_per_m2": -9.29, "asymmetry": 0.58, "Vzz_axis": "along c", "isotope": "197Au", "quadrupole_coupling_size_MHz": 123, "highest_NQR_line_MHz": 64.8}, "Ga": {"Vzz_1e21_V_per_m2": -6.62, "asymmetry": 0.6, "isotope": "69Ga", "quadrupole_coupling_size_MHz": 27.4, "highest_NQR_line_MHz": 14.5}}}, "structure": {"cell": {"a": 3.121, "b": 6.505, "c": 6.32}, "sites": [["Cu", "2a", 0, 0, 0], ["Au", "2b", 0, 0.5, 0.1358], ["Ga", "4d", 0, 0.3064, 0.756]], "relaxed_in": "r²SCAN", "starting_structure": "a calculated one from the Alexandria database"}, "ground_state": {"method": "r²SCAN", "program": "dft", "energy_above_hull_meV_per_atom": 111, "magnetic_order": "none"}, "notes_on_the_results": {"notes": ["By Löwdin's projections in the DFT code, Au's d orbitals hold 9.58 electrons, and dxy + dx²−y² − (dxz + dyz)/2 − dz² is −0.03, with z along the axis of Vzz. These counts move charge from anions to cations, so they compare only between sites with like neighbours, and to about 0.03 electron. A positive imbalance makes Vzz more positive, but uneven p orbitals, which aren't counted, often outweigh it.", "The gradient at Au is less sure than the known error says. Those of linear gold(I) were 11 to 38% too small, and those of square-planar gold(III) up to 1.9 mm/s off, most of all where the measured one is near zero.", "At Cu and Ga, a coarser mesh of k-points may change the gradient by up to a quarter, or by 0.04 × 10²¹ V/m² where it is small.", "Where the asymmetry is near 1, Vzz's sign and axis say little."]}, "run_times": {"this_property": ["r²SCAN single point with electric field gradients (4 atoms, 16,464 k-points): 1.9 min on 4 vCPUs (Intel Xeon).", "r²SCAN single point with electric field gradients on a coarser k-mesh as a check (4 atoms, 6,591 k-points): 1.8 min on 4 vCPUs (Intel Xeon).", "r²SCAN single point (4 atoms, 3,888 k-points): 2.0 min on 4 vCPUs (Intel Xeon).", "Together these used 23 vCPU-minutes."]}}